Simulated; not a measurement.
{"formula": "Ho(OH)3", "space_group": "P6_3/m", "property": "refractive index and optical absorption", "method": {"name": "r²SCAN by independent particles, moved to HSE06's gap, without excitons, local fields, phonons or spin–orbit coupling", "program": "our DFT code"}, "notes": ["The 4f electrons of Ho are held in the core, so every transition from or to them is missing, and the real crystal can absorb light below these onsets.", "The remaining notes are on the crystal's structure and ground state.", "Ho is calculated as trivalent, with its 4f electrons held in the core, so their moment and levels are left out. Its PAW file is pslibrary's, regenerated with an added f projector that was set by agreement with VASP.", "The gap in r²SCAN is usually too narrow, but the 4f levels that are left out, above all Pr's and Tb's, can really lie inside a wide gap, and make the real one narrower still."], "caution": "The crystal's structure or ground state is in some doubt; see the notes after the results.", "structure": {"cell": {"a": 6.231, "c": 3.501}, "sites": [["Ho", "2c", "1/3", "2/3", 0.25], ["O", "6h", 0.396, 0.0842, 0.25], ["H", "6h", 0.2764, 0.1389, 0.25]], "relaxed_in": "r²SCAN", "starting_structure": "a measured one from the Crystallography Open Database"}, "values": {"refractive_index_at_long_wavelengths": 1.74, "electronic_permittivity": 3.01, "refractive_index_at_589_nm": 1.75, "refractive_index_at_589_nm_by_polarisation": {"across c": 1.74, "along c": 1.77}, "birefringence_at_long_wavelengths": 0.02, "birefringence_at_589_nm": 0.023, "abbe_number": 62, "onset_of_direct_absorption_at_1_per_μm_eV": 5.57, "onset_above_band_gap_eV": 0.06, "onset_of_direct_absorption_at_10_per_μm_eV": 6.61, "direct_absorption_at_589_nm_per_μm": 0, "efficiency_of_an_ideal_solar_cell_0.5_μm_thick_by_direct_absorption_percent": 0.0}, "ground_state": {"method": "r²SCAN", "program": "our DFT code", "energy_above_hull_meV_per_atom": 0, "magnetic_order_without_4f_moments": "none"}, "notes_on_the_results": {"notes": ["Every transition is moved up by 1.14 eV, which makes the least direct gap 5.51 eV, as in HSE06. That is also its band gap.", "The transition across r²SCAN's least direct gap, at Γ, is allowed: its Kane energy 2|p|²/m is 1.67 eV, as a mean over polarisations (0.00 across c and 5.0 along c).", "Some polarisation reaches 1 per μm at 5.51 eV, and at 6.26 eV all of them do, a spread of 0.74 eV. By axis, it is first reached at 6.26 eV across c and 5.51 eV along c.", "Up to 13 eV, the mean ε₂, smoothed, has peaks of 0.62 at 6.8 eV, 4.9 at 10.8 eV and 5.2 at 11.7 eV.", "The onsets share the error of HSE06's gap. In our tests on crystals other than halides to which it gave 4 to 6 eV, HSE06 missed 14 measured band gaps by 0.4 eV on average, nearly always too narrow, and 28 edges of absorption by as much, either way.", "The remaining notes are on the crystal's structure and ground state.", "Learned potentials relaxed some other structures of this formula and put them higher, and DFT didn't calculate them, so one may still be lower."], "on_the_method": {"known_error": "We have no test with 4f electrons held in the core, and in our tests on 54 other crystals with direct gaps over 1.2 eV, it missed the refractive index measured below the gap by 3% on average."}}, "run_times": {"this_property": ["Our DFT code, HSE06 single point with band energies (14 atoms, 54 k-points, bands at 1 k-point): 14 s on 16 vCPUs (AMD EPYC).", "Our DFT code, r²SCAN single point with independent-particle optics, 2 runs (14 atoms, 200 k-points): 9 s (1 k-point for the optics, 31 empty bands) and 6.6 min (42 empty bands) on 4 vCPUs (AMD EPYC).", "Together these used 31 vCPU-minutes."]}}